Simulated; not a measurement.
{"formula": "Sr4PdPt2", "space_group": "Cm", "property": "plasma frequency and Fermi velocity", "method": {"name": "r²SCAN", "program": "The DFT code and BoltzTraP2 26.3.1", "known_error": "In our tests on 28 metals, its plasma frequencies missed the measured ones by 13% in the median and were mostly too high, most of all in the magnets Fe and FeSn, at 1.7 and 2.6 times the measured."}, "notes": ["BoltzTraP2 interpolated the bands from 999 irreducible k-points. The sums over the Fermi surface are at 300 K, without spin–orbit coupling. The plasma frequency is Drude's, unscreened. All electrons are taken to have one mean free path λ, which isn't calculated. Correlations that make electrons heavier are left out."], "values": {"plasma_frequency_eV": 1.65, "rms_fermi_velocity_1e5_m_per_s": 2.86, "resistivity_times_mean_free_path_1e-16_ohm_m2": 57.7, "lowest_plasma_frequency_eV": 1.45, "highest_plasma_frequency_eV": 1.89, "resistivity_times_mean_free_path_along_best_axis_1e-16_ohm_m2": 41.6, "resistivity_times_mean_free_path_along_worst_axis_1e-16_ohm_m2": 80.2}, "structure": {"cell": {"a": 11.99, "b": 9.214, "c": 8.153, "beta": 109.36}, "sites": [["Sr", "2a", 0, 0, 0], ["Sr", "2a", 0.0088, 0, 0.5157], ["Sr", "2a", 0.4952, 0, 0.9948], ["Sr", "2a", 0.5042, 0, 0.5157], ["Sr", "4b", 0.262, 0.246, 0.1417], ["Sr", "4b", 0.279, 0.2478, 0.6437], ["Pd", "2a", 0.7142, 0, 0.8676], ["Pd", "2a", 0.72, 0, 0.3618], ["Pt", "2a", 0.2168, 0, 0.8665], ["Pt", "2a", 0.2215, 0, 0.3664], ["Pt", "4b", 0.06, 0.2502, 0.7872]], "relaxed_in": "r²SCAN", "starting_structure": "a calculated one from the Alexandria database"}, "ground_state": {"method": "r²SCAN", "program": "dft", "energy_above_hull_meV_per_atom": 44, "magnetic_order": "none"}, "notes_on_the_results": {"notes": ["The plasma frequency is 1.89 eV along b, 1.57 at 8° from a and 1.45 at 8° from the normal to the ab plane, with a root mean square of 1.65. On their own k-mesh, these sums have 0.39 states per eV and atom at the Fermi level.", "The resistivity times λ is 41.6 × 10⁻¹⁶ Ω m² along b, 64.5 normal to the bc plane and 80.2 along c, with a harmonic mean of 57.7."]}, "run_times": {"this_property": ["r²SCAN single point with band energies, 7 runs (14 atoms, 147 k-points): from 24 s (bands at 55 k-points) to 95 s (bands at 320 k-points) on 16 vCPUs, summing to 8.2 min.", "BoltzTraP2, band interpolation and Boltzmann transport, 4 runs (14 atoms, 5 bands): from 2 s (55 irreducible k-points) to 5 s (999 irreducible k-points) on 4 vCPUs (Intel Xeon), summing to 14 s.", "Together these used 2.2 vCPU-hours."]}}